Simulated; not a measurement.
{"formula": "ZrCuSiP", "space_group": "P4/nmm", "property": "surface energy and work function", "of": {"face": "(1 1 2)", "termination": "P, with Zr at 0.27 Å beneath it as cut"}, "method": {"name": "r²SCAN on a slab", "program": "dft", "known_error": "In our r²SCAN tests, work functions were 0.2 eV too low on average and up to 0.7 (37 faces of 16 crystals), and five elements' mean surface energies within 21% of measurement; compounds' are untested."}, "notes": ["The surface stress is rough: in our test on one face of a metal, it went from 0.8 to 1.9 N/m with the mesh and the thickness.", "The cut breaks 7.3 Cu–P (2.41 Å), 7.3 Zr–Cu (3.14 Å), 7.3 Zr–P (2.71 Å), 7.3 Zr–Si (2.82 Å), 7.3 Zr–Zr (3.58 Å), 3.7 Cu–Cu (2.53 Å) and 3.7 Si–Si (2.53 Å) bonds per nm², for the two new faces together.", "The slab is bare and stoichiometric. A learned potential (PET-OMat) chose its cut and starting positions, from which r²SCAN relaxed it. A reconstruction may have been missed, and no other thickness was tried."], "values": {"surface_energy_J_per_m2": 1.55, "work_function_eV": 4.43, "tensile_surface_stress_averaged_over_directions_N_per_m": 2.3, "outer_atoms_move_out_from_slab_middle_A": {"P": 0.05}}, "structure": {"origin_choice": 2, "cell": {"a": 3.578, "c": 9.511}, "sites": [["Zr", "2c", 0.25, 0.25, 0.2714], ["Cu", "2a", 0.75, 0.25, 0], ["Si", "2b", 0.75, 0.25, 0.5], ["P", "2c", 0.25, 0.25, 0.831]], "relaxed_in": "r²SCAN", "starting_structure": "a calculated one from the Materials Project", "slab": {"atoms": 40, "thickness_A": 11.2, "surface_cell": {"a": 5.06, "b": 10.77, "gamma": 90.0}}}, "ground_state": {"method": "r²SCAN", "program": "dft", "energy_above_hull_meV_per_atom": 18, "magnetic_order": "none"}, "run_times": {"this_property": ["The learned potential PET-OMat, first guess at the structure, which DFT may not use (8 atoms): 9 s on 4 vCPUs (Intel Xeon).", "The learned potential PET-OMat, screening and relaxations of candidate slabs, 3 runs (at most 112 atoms): from 21 s (1 face) to 2.4 min (12 faces) on 16 vCPUs, summing to 3.1 min.", "r²SCAN relaxation in a fixed cell, 3 runs (cell with vacuum): from 73 s (16 atoms, 121 k-points, 6 steps) to 4.8 min (40 atoms, 32 k-points, 5 steps) on 16 vCPUs (Intel Xeon), summing to 10 min.", "r²SCAN single point, 3 runs (cell with vacuum): from 28 s (16 atoms, 256 k-points) to 89 s (40 atoms, 66 k-points) on 16 vCPUs, summing to 2.9 min.", "r²SCAN single point, 3 runs (8 atoms): from 28 s (1,792 k-points) to 2.8 min (1,980 k-points) on 4 vCPUs, summing to 4.2 min.", "Together these used 4.6 vCPU-hours.", "These runs were for 3 cuts of its faces together."]}}